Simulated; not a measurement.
{"material": "Pb(111) on Hf-ended HfB₂(0001) (aluminium diboride structure)", "family": "metal films on borides", "design": {"metal": "Pb(111)", "substrate": "HfB2(0001):Hf"}, "interface": "Pb(111) on Hf-ended HfB₂(0001) (aluminium diboride structure)", "metal_structure": "fcc", "model": "A clean film on a clean face, at 0 K. It is strained to a common cell with at least six of its atoms to a layer, and never to a smaller one or a multiple of that, even where the two lattices match, so it usually meets the face at many different sites. The work of adhesion is the work to part them, or twice the metal's surface energy if that is less. The contact angle follows from it by the Young–Dupré equation.", "method": "r²SCAN+rVV10 with PAW at 450 eV, in the DFT code. The learned potential PET-MAD searched for the face's reconstruction and the film's placing, and DFT relaxed the lowest that it found, with the ceramic's lower half held and the film's outer layers rigid. There is no dipole correction. Each material's crystal and surface energy, and an insulator's band edges, were calculated once beforehand, and aren't among this design's timed runs.", "check_against_measurements": {"summary": "The work of adhesion was compared with published wetting, mostly read at second hand (Samsonov 1973, Passerone 2006 and 2007, and others). Nearly all is of liquid drops, whose works were divided by 0.78, the median ratio of the liquids' measured tensions to the calculated surface energies. On 18 pairs, changes were 1.21 J/m² off, against 1.36 for predicting none. All 18 were calculated to wet fully, though 13 were measured at over 90°, perhaps on oxidised faces. Each value is then twice the metal's surface energy, whatever the substrate. With one disputed pair, Cu on TiB₂, the method is no better than predicting no change. The height is unchecked. Those pairs are all on TiB₂, ZrB₂ and HfB₂, so the other borides are unchecked, as are films of Sb, Bi and compounds.", "properties": {"work of adhesion": {"bar": "missed, with an error in a change of 1.21 J/m² where at most 0.45 was allowed, and 55% of signs right where 80% were needed", "least_change_taken_as_resolved": "1.3 J/m²"}}}, "work_of_adhesion_J_per_m2": 0.93, "work_to_part_J_per_m2": 2.61, "work_to_part_before_sides_relax_J_per_m2": 2.94, "work_to_part_by_PET_MAD_J_per_m2": 2.56, "given_back_as_sides_relax_J_per_m2": {"film": 0.32, "ceramic": 0.01}, "contact_angle_degrees": 0, "metal_surface_energy_J_per_m2": 0.47, "ceramic_surface_energy_mean_of_both_faces_J_per_m2": 4.41, "first_layer_above_highest_ceramic_atom_angstrom": 2.58, "first_layer_to_nearest_ceramic_atom": {"Pb–Hf": {"least_angstrom": 2.89, "mean_angstrom": 2.98, "film_atoms": 7, "film_atoms_near_the_least": 7, "near_means_within_angstrom": 0.35}, "Pb–B": {"least_angstrom": 4.22, "mean_angstrom": 4.32, "film_atoms": 7, "film_atoms_near_the_least": 7, "near_means_within_angstrom": 0.35}}, "in_the_top_angstrom_of_a_cell_of_the_bare_face": "1 Hf", "area_angstrom2": 76.5, "film_principal_strains": [0.0139, 0.0139], "angle_as_laid_between_film_shortest_in_plane_bond_and_face_shortest_repeat_degrees": 19.1, "k_mesh": [3, 3, 1], "structure_relaxed_by_PET_MAD": {"cell_angstrom": [[9.397, 0.0, 0.0], [4.699, 8.138, 0.0], [0.0, 0.0, 31.153]], "elements": ["Hf", "Hf", "Hf", "Hf", "Hf", "Hf", "Hf", "Hf", "Hf", "B", "B", "B", "B", "B", "B", "B", "B", "B", "B", "B", "B", "B", "B", "B", "B", "B", "B", "Hf", "Hf", "Hf", "Hf", "Hf", "Hf", "Hf", "Hf", "Hf", "B", "B", "B", "B", "B", "B", "B", "B", "B", "B", "B", "B", "B", "B", "B", "B", "B", "B", "Hf", "Hf", "Hf", "Hf", "Hf", "Hf", "Hf", "Hf", "Hf", "B", "B", "B", "B", "B", "B", "B", "B", "B", "B", "B", "B", "B", "B", "B", "B", "B", "B", "Pb", "Pb", "Pb", "Pb", "Pb", "Pb", "Pb", "Pb", "Pb", "Pb", "Pb", "Pb", "Pb", "Pb", "Pb", "Pb", "Pb", "Pb", "Pb", "Pb", "Pb", "Pb", "Pb", "Pb", "Pb", "Pb", "Pb", "Pb"], "positions_angstrom": [[4.674, 8.095, 14.038], [1.589, 2.699, 14.079], [3.108, 5.421, 14.077], [7.804, 8.134, 14.069], [4.704, 2.74, 14.079], [6.278, 5.412, 14.069], [10.93, 8.185, 14.043], [7.887, 2.721, 14.035], [9.405, 5.452, 14.069], [4.692, 6.318, 12.356], [1.561, 0.9, 12.357], [3.132, 3.619, 12.358], [7.83, 6.332, 12.357], [4.688, 0.918, 12.356], [6.273, 3.618, 12.359], [10.959, 6.34, 12.358], [7.83, 0.907, 12.35], [9.413, 3.622, 12.356], [6.259, 7.226, 12.351], [3.132, 1.81, 12.36], [4.697, 4.523, 12.359], [9.389, 7.244, 12.351], [6.266, 1.823, 12.356], [7.841, 4.524, 12.351], [12.516, 7.232, 12.354], [9.407, 1.802, 12.355], [10.963, 4.522, 12.36], [-0.002, -0.001, 10.626], [1.568, 2.714, 10.626], [3.13, 5.427, 10.626], [3.13, 0.003, 10.624], [4.698, 2.717, 10.626], [6.264, 5.426, 10.625], [6.261, 0.005, 10.626], [7.833, 2.716, 10.626], [9.398, 5.429, 10.625], [4.698, 6.33, 8.891], [1.566, 0.904, 8.891], [3.132, 3.617, 8.891], [7.831, 6.33, 8.891], [4.698, 0.904, 8.891], [6.265, 3.617, 8.891], [10.963, 6.33, 8.891], [7.831, 0.904, 8.891], [9.397, 3.617, 8.891], [6.265, 7.234, 8.891], [3.132, 1.808, 8.891], [4.698, 4.521, 8.891], [9.397, 7.234, 8.891], [6.265, 1.808, 8.891], [7.831, 4.521, 8.891], [12.529, 7.234, 8.891], [9.397, 1.808, 8.891], [10.963, 4.521, 8.891], [0.0, 0.0, 7.114], [1.566, 2.713, 7.114], [3.132, 5.425, 7.114], [3.132, 0.0, 7.114], [4.698, 2.713, 7.114], [6.265, 5.425, 7.114], [6.265, 0.0, 7.114], [7.831, 2.713, 7.114], [9.397, 5.425, 7.114], [4.699, 6.33, 5.5], [1.567, 0.905, 5.5], [3.133, 3.617, 5.5], [7.832, 6.33, 5.5], [4.699, 0.905, 5.5], [6.265, 3.617, 5.5], [10.964, 6.33, 5.5], [7.832, 0.905, 5.5], [9.398, 3.617, 5.5], [6.264, 7.233, 5.5], [3.132, 1.808, 5.5], [4.698, 4.521, 5.5], [9.396, 7.233, 5.5], [6.264, 1.808, 5.5], [7.83, 4.521, 5.5], [12.529, 7.233, 5.5], [9.396, 1.808, 5.5], [10.962, 4.521, 5.5], [14.661, 9.202, 16.676], [11.73, 7.222, 16.678], [17.217, 6.287, 16.684], [14.096, 5.14, 16.673], [15.062, 12.344, 16.67], [20.817, 10.724, 16.681], [17.927, 9.494, 16.674], [17.815, 9.758, 19.833], [14.501, 8.613, 19.806], [11.152, 7.408, 19.797], [17.148, 6.28, 19.85], [18.521, 13.208, 19.822], [15.154, 12.119, 19.825], [21.165, 10.917, 19.825], [19.759, 9.336, 22.793], [16.403, 8.174, 22.793], [13.047, 7.011, 22.793], [9.691, 5.849, 22.793], [20.43, 12.824, 22.793], [17.074, 11.662, 22.793], [13.718, 10.499, 22.793], [15.732, 10.111, 25.653], [12.376, 8.949, 25.653], [18.417, 7.786, 25.653], [15.061, 6.624, 25.653], [16.403, 13.599, 25.653], [22.444, 12.437, 25.653], [19.088, 11.274, 25.653]]}, "structure_relaxed_by_DFT": {"cell_angstrom": [[9.397, 0.0, 0.0], [4.699, 8.138, 0.0], [0.0, 0.0, 31.153]], "elements": ["Hf", "Hf", "Hf", "Hf", "Hf", "Hf", "Hf", "Hf", "Hf", "B", "B", "B", "B", "B", "B", "B", "B", "B", "B", "B", "B", "B", "B", "B", "B", "B", "B", "Hf", "Hf", "Hf", "Hf", "Hf", "Hf", "Hf", "Hf", "Hf", "B", "B", "B", "B", "B", "B", "B", "B", "B", "B", "B", "B", "B", "B", "B", "B", "B", "B", "Hf", "Hf", "Hf", "Hf", "Hf", "Hf", "Hf", "Hf", "Hf", "B", "B", "B", "B", "B", "B", "B", "B", "B", "B", "B", "B", "B", "B", "B", "B", "B", "B", "Pb", "Pb", "Pb", "Pb", "Pb", "Pb", "Pb", "Pb", "Pb", "Pb", "Pb", "Pb", "Pb", "Pb", "Pb", "Pb", "Pb", "Pb", "Pb", "Pb", "Pb", "Pb", "Pb", "Pb", "Pb", "Pb", "Pb", "Pb"], "positions_angstrom": [[4.678, 8.106, 14.04], [1.574, 2.698, 14.06], [3.112, 5.429, 14.06], [7.813, 8.137, 14.05], [4.707, 2.724, 14.062], [6.265, 5.412, 14.044], [10.938, 8.165, 14.044], [7.866, 2.716, 14.033], [9.401, 5.436, 14.042], [4.69, 6.322, 12.372], [1.564, 0.898, 12.374], [3.131, 3.616, 12.381], [7.828, 6.33, 12.367], [4.692, 0.912, 12.374], [6.267, 3.618, 12.374], [10.956, 6.333, 12.373], [7.828, 0.903, 12.373], [9.406, 3.616, 12.371], [6.258, 7.228, 12.372], [3.13, 1.809, 12.375], [4.695, 4.518, 12.374], [9.39, 7.24, 12.372], [6.263, 1.816, 12.373], [7.836, 4.521, 12.371], [12.519, 7.231, 12.372], [9.403, 1.803, 12.371], [10.964, 4.521, 12.373], [-0.002, -0.002, 10.646], [1.567, 2.712, 10.647], [3.13, 5.425, 10.647], [3.13, 0.001, 10.647], [4.698, 2.714, 10.647], [6.263, 5.424, 10.647], [6.263, 0.002, 10.646], [7.831, 2.712, 10.646], [9.397, 5.426, 10.647], [4.698, 6.33, 8.891], [1.566, 0.904, 8.891], [3.132, 3.617, 8.891], [7.831, 6.33, 8.891], [4.698, 0.904, 8.891], [6.265, 3.617, 8.891], [10.963, 6.33, 8.891], [7.831, 0.904, 8.891], [9.397, 3.617, 8.891], [6.265, 7.234, 8.891], [3.132, 1.808, 8.891], [4.698, 4.521, 8.891], [9.397, 7.234, 8.891], [6.265, 1.808, 8.891], [7.831, 4.521, 8.891], [12.529, 7.234, 8.891], [9.397, 1.808, 8.891], [10.963, 4.521, 8.891], [0.0, 0.0, 7.114], [1.566, 2.713, 7.114], [3.132, 5.425, 7.114], [3.132, 0.0, 7.114], [4.698, 2.713, 7.114], [6.265, 5.425, 7.114], [6.265, 0.0, 7.114], [7.831, 2.713, 7.114], [9.397, 5.425, 7.114], [4.699, 6.33, 5.5], [1.567, 0.905, 5.5], [3.133, 3.617, 5.5], [7.832, 6.33, 5.5], [4.699, 0.905, 5.5], [6.265, 3.617, 5.5], [10.964, 6.33, 5.5], [7.832, 0.905, 5.5], [9.398, 3.617, 5.5], [6.264, 7.233, 5.5], [3.132, 1.808, 5.5], [4.698, 4.521, 5.5], [9.396, 7.233, 5.5], [6.264, 1.808, 5.5], [7.83, 4.521, 5.5], [12.529, 7.233, 5.5], [9.396, 1.808, 5.5], [10.962, 4.521, 5.5], [14.64, 9.279, 16.654], [11.858, 7.261, 16.669], [17.19, 6.263, 16.591], [14.087, 5.006, 16.627], [15.142, 12.415, 16.626], [20.823, 10.626, 16.68], [17.894, 9.496, 16.638], [17.778, 9.766, 19.798], [14.487, 8.564, 19.808], [11.071, 7.404, 19.824], [17.121, 6.26, 19.734], [18.457, 13.193, 19.768], [15.147, 12.086, 19.773], [21.148, 10.952, 19.87], [19.781, 9.343, 22.645], [16.425, 8.181, 22.645], [13.069, 7.018, 22.645], [9.712, 5.856, 22.645], [20.452, 12.831, 22.645], [17.096, 11.669, 22.645], [13.74, 10.506, 22.645], [15.754, 10.118, 25.505], [12.397, 8.956, 25.505], [18.438, 7.793, 25.505], [15.082, 6.631, 25.505], [16.425, 13.606, 25.505], [22.466, 12.444, 25.505], [19.11, 11.281, 25.505]]}, "work_of_adhesion_is_capped": "The calculated work to part is larger than the metal's own work of cohesion, so the work of adhesion is the latter. The work to part is the interface's, and a margin of under about 0.1 J/m² doesn't settle which would break first.", "run_times": ["search of a film's placings with PET-MAD (109 atoms): 74 s on 16 vCPUs (AMD EPYC).", "r²SCAN+rVV10 relaxation of a slab, 5 runs (28 to 109 atoms): 37 to 361 s each on 16 vCPUs (AMD EPYC, Intel Xeon)."]}